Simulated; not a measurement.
{"material": "amorphous Al₆₁Ba₃₉ oxynitride with 17% N", "nominal_atomic_percent": {"Al": 27.69, "Ba": 17.71, "N": 9.28, "O": 45.32}, "how_its_cells_were_made": "The learned potential PET-MAD-S 1.6 cooled 6 melts of about 98 atoms (starting temperature 3600 to 4000 K) at 79 to 89 K/ps, with its pressure corrected to DFT's, to 45% of their starting temperature, and then to 300 K in a few ps. VASP, in r²SCAN+rVV10 without spin, then relaxed each glass's atoms and volume at 0 K. Springs kept the hot anions from pairing. So fast a quench leaves more disorder than a real glass has, and the composition may really crystallise or unmix.", "cell": "Number 3 of 6. One cell's values scatter about the glass's.", "atoms_in_the_cell": {"Al": 27, "Ba": 17, "N": 9, "O": 44}, "structure": {"method": "A learned potential's quench, last relaxed in r²SCAN+rVV10 by our DFT code.", "cubic_cell_side_angstrom": 11.457, "positions_angstrom": {"Al": [[9.71, 5.84, 2.86], [5.39, 5.25, 5.61], [4.71, 10.03, 1.98], [2.6, 0.9, 2.62], [3.49, 7.3, 2.63], [8.92, 2.36, 1.49], [6.96, 2.43, 10.42], [7.45, 4.49, 1.26], [7.39, 9.41, 7.68], [1.64, 9.04, 8.34], [8.09, 4.47, 4.23], [8.89, 0.35, 10.64], [2.42, 3.79, 9.86], [5.98, 0.02, 0.27], [9.88, 8.65, 1.54], [11.05, 4.42, 8.25], [7.79, 11.1, 2.71], [4.68, 2.84, 0.74], [4.69, 7.65, 7.79], [8.48, 10.29, 5.61], [2.45, 5.93, 7.89], [5.0, 4.58, 3.26], [10.03, 9.16, 9.61], [8.21, 4.55, 10.32], [3.05, 6.4, 5.01], [0.96, 7.4, 2.69], [5.51, 4.9, 8.53]], "Ba": [[1.79, 3.94, 2.01], [4.15, 0.23, 8.99], [11.11, 0.15, 7.37], [11.2, 7.92, 5.9], [2.02, 9.63, 0.25], [3.68, 9.92, 5.55], [10.98, 3.82, 5.2], [7.08, 7.89, 3.82], [8.3, 6.2, 7.36], [11.0, 0.03, 3.03], [0.57, 1.34, 10.56], [7.19, 8.33, 11.16], [0.02, 6.21, 10.87], [7.24, 2.1, 7.23], [2.78, 2.71, 6.45], [4.69, 6.07, 11.33], [5.61, 1.43, 4.11]], "N": [[4.58, 6.88, 6.01], [5.72, 4.1, 1.69], [8.88, 4.18, 2.53], [4.92, 8.27, 2.23], [6.7, 3.95, 9.44], [8.13, 3.21, 0.14], [5.5, 1.62, 11.12], [3.58, 5.66, 3.37], [2.89, 7.66, 8.39]], "O": [[6.5, 5.31, 4.16], [2.16, 7.16, 1.38], [4.61, 10.32, 0.19], [0.01, 8.8, 2.29], [1.51, 0.4, 1.33], [1.9, 10.46, 9.38], [1.01, 3.81, 11.08], [6.21, 4.64, 6.96], [8.1, 1.42, 9.51], [9.06, 7.2, 2.03], [11.21, 2.81, 7.55], [10.13, 10.91, 9.74], [10.17, 10.45, 5.29], [9.73, 4.87, 9.45], [2.02, 5.59, 6.17], [2.52, 2.23, 9.05], [3.75, 2.14, 2.11], [7.34, 10.65, 4.35], [9.12, 5.94, 4.53], [4.69, 3.75, 4.85], [7.99, 11.0, 7.15], [11.4, 8.47, 8.74], [0.02, 5.93, 2.88], [1.59, 1.66, 3.88], [1.46, 9.71, 6.7], [8.86, 9.89, 2.14], [3.57, 3.91, 11.28], [8.07, 8.61, 6.18], [7.61, 5.81, 0.03], [5.7, 6.65, 8.9], [4.48, 0.84, 6.39], [9.83, 1.11, 0.56], [6.16, 11.12, 2.04], [3.6, 10.93, 3.05], [2.15, 7.74, 4.02], [7.51, 10.85, 11.17], [1.22, 5.02, 8.84], [8.35, 1.29, 2.76], [10.65, 5.54, 6.96], [8.44, 8.68, 8.93], [3.7, 4.76, 8.6], [5.64, 9.19, 7.81], [8.45, 3.27, 5.39], [10.04, 8.53, 11.26]]}}, "density": {"method": "The volume that VASP's r²SCAN+rVV10 gave after the learned potential's quench.", "known_error": "It was 4% from the measured density (root mean square) in 45 oxide glasses and dense films.", "g_per_cm3": 4.3}, "thermal_conductivity": {"method": "Calculated by the harmonic theory of Allen and Feldman, in r²SCAN+rVV10 without spin, by our plane-wave PAW DFT code. That relaxed the cell's atoms again at its volume, to 0.003 eV/Å, and found its force constants by perturbation theory, at 500 eV and Γ. They were interpolated to 4×4×4 wavevectors, with the long-ranged forces of the Born charges. A mode's diffusivity sums its couplings to the others by the heat flux, and we gave that sum's delta function a Gaussian's standard deviation of 1.2 meV, which is four spacings of the lower half of the modes. The modes have Bose–Einstein statistics, and the structure is frozen at every temperature. Anharmonicity, the long free paths of sound waves, any electrons' heat and a film's interfaces are left out.", "known_error": "It usually reads low, and it failed its check on films. For about 55 bulk oxide glasses at room temperature, it gave a median 0.8 of the measured value, and 0.65 to 1.1 for eight in ten. About a quarter of those were measured as diffusivities, which we multiplied by our own heat capacities. For 19 oxide and nitride films the median was 0.8 too, but that range was 0.5 to 1.6, and it predicted the changes between one laboratory's films no better than assuming none. In–Zn and In–Ga–Zn oxides read 0.45 to 0.75, and no oxide of Hf or Zr could be checked. Other temperatures are nearly unchecked, and the cold values can be much lower still, as Si₃N₄'s was at 100 K.", "at_300_k_w_per_m_k": 0.694, "along_x_y_and_z_at_300_k_w_per_m_k": [0.726, 0.639, 0.718], "by_temperature_w_per_m_k": {"100 K": 0.355, "150 K": 0.488, "200 K": 0.581, "250 K": 0.647, "300 K": 0.694, "400 K": 0.754, "500 K": 0.788, "600 K": 0.809}}, "dielectric_response": {"method": "Perturbation theory in r²SCAN+rVV10 by our DFT code, on a shifted 2×2×2 mesh, with the ions' part from the harmonic modes at Γ. One soft mode can dominate that part in a cell.", "known_error": "These weren't themselves checked against measurements. In 356 oxide cells both constants were a median 2% above those of a method in VASP, whose static constant erred by about 25% against measured oxides. That one was 1.6 to 1.8 times too high for five of nine films with much La or Zr, and only 0.4 to 0.6 of the four highest measured constants, those of Nb₂O₅, SrTa₂O₆, LaLuO₃ and a bismuth borate.", "electronic_dielectric_constant": 3.32, "static_dielectric_constant": 12.9, "mean_born_charges_e": {"Al": 2.44, "Ba": 2.66, "N": -2.24, "O": -2.07}}, "run_times": ["r²SCAN+rVV10 relaxation, perturbation theory with a field and Allen–Feldman sums in our DFT code (97 atoms): 441 s on 16 vCPUs (AMD EPYC)."]}